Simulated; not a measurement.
{"formula": "MgTiCo4", "space_group": "F-43m", "property": "magnetic moments under pressure", "method": {"name": "r²SCAN, from cells of slightly less and more volume with the shape and atoms relaxed, at 0 K", "program": "dft", "known_error": "In our tests of r²SCAN on three strongly magnetic metals, the net moment's fall with pressure was within 12% of the measured one in two of them, but three times too small in YFe₂, and in 29 crystals whose d ln m/d ln V was 1 or more, another meta-GGA found no magnetic order in half, and typically differed by a factor of two in the rest."}, "notes": ["The remaining notes are on the crystal's structure and ground state.", "r²SCAN puts the magnetic metals Cr, Fe and Co too low in energy beside many of their compounds, so one that has been made can seem unstable, most of all where that element is among its competing phases.", "r²SCAN can give a metal moments that are too large, or that the real one lacks, and can choose the wrong order."], "structure": {"cell": {"a": 6.738}, "sites": [["Mg", "4a", 0, 0, 0], ["Ti", "4c", 0.25, 0.25, 0.25], ["Co", "16e", 0.6246, 0.6246, 0.6246]], "relaxed_in": "r²SCAN", "starting_structure": "a calculated one from the Alexandria database"}, "values": {"log_moment_slope_with_log_volume": 1.16, "hydrostatic_bulk_modulus_GPa": 149}, "ground_state": {"method": "r²SCAN", "program": "dft", "energy_above_hull_meV_per_atom": 26, "magnetic_order": "ferrimagnetic"}, "notes_on_the_results": {"notes": ["With 2% less and more volume (steps of 0.02 in ln V), and the shape and atoms relaxed, in the same magnetic order, the pressure changes by +3.10 and −2.87 GPa, which is a bulk modulus of 149 GPa.", "The integral of the spin density's size, which is 1.42 μB per atom, changes by −2.41% when squeezed and by +2.23% when stretched, so d ln m/d ln V is 1.16. The net moment changes by −0.111 and +0.094 μB per formula unit."]}, "run_times": {"this_property": ["r²SCAN relaxation in a fixed cell, 3 runs (6 atoms, 11×11×11 k-mesh, spin-polarised): from 9 s (1 step) to 11 s (3 steps) on 16 vCPUs (AMD EPYC), summing to 30 s."]}}